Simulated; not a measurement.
{"series": "Loss of X from Re(CO)5X as a radical, in the gas", "what_changes": "the ligand X", "about": "These values are gathered from the members' own records, and the series may have further members that aren't given here. A pair of members is compared in the methods that have both. The methods disagree on it if two put it in opposite orders, each by more than any stated margin, and it's otherwise too close to tell if one is within that margin. Signs are counted likewise. A percentage is null where the mean size is within the margin. Agreement between methods doesn't show that they're right.", "quantities": [{"quantity": "the reaction's enthalpy at 298 K, in kJ/mol", "methods_and_checks": ["Single points, in Gaussian bases, on PBE0-D3(BJ) structures, with shared vibrational and spin–orbit terms. CCSD(T) is in a triple-zeta basis, with MP2's correction to quadruple zeta. A member may never have been made. The check that follows covers only the members that are marked as within it. On 30 measured transition metals' bond enthalpies (nearly all to F, Cl or methyl, and none of them to Zr or Hf), ωB97M-V is off by a mean of 18 kJ/mol (4.8%), and passes the marks that were set beforehand."], "members": [{"member": "ReH(CO)5 (X = H)", "ωB97M-V": 314.6, "PBE0-D3(BJ)": 292.4, "r²SCAN-D4": 295.2, "ωB97M(2)": 317.4, "CCSD(T)": 314.8}, {"member": "ReMe(CO)5 (X = Me)", "note": "It's within the check.", "ωB97M-V": 239.7, "PBE0-D3(BJ)": 220.9, "r²SCAN-D4": 206.6, "ωB97M(2)": 248.4, "CCSD(T)": 240.6}, {"member": "ReEt(CO)5 (X = Et)", "note": "It's within the check.", "ωB97M-V": 220.1, "PBE0-D3(BJ)": 199.6, "r²SCAN-D4": 186.9, "ωB97M(2)": 232.3, "CCSD(T)": 226.2}, {"member": "Re(CF3)(CO)5 (X = CF3, trifluoromethyl)", "note": "It's within the check.", "ωB97M-V": 297.0, "PBE0-D3(BJ)": 253.5, "r²SCAN-D4": 249.9, "ωB97M(2)": 300.3, "CCSD(T)": 293.4}, {"member": "Re(SiH3)(CO)5 (X = SiH3, silyl)", "ωB97M-V": 296.7, "PBE0-D3(BJ)": 275.8, "r²SCAN-D4": 261.4, "ωB97M(2)": 302.1, "CCSD(T)": 291.6}, {"member": "ReCl(CO)5 (X = Cl)", "note": "It's within the check.", "ωB97M-V": 363.3, "PBE0-D3(BJ)": 342.5, "r²SCAN-D4": 342.1, "ωB97M(2)": 368.4, "CCSD(T)": 360.4}, {"member": "ReBr(CO)5 (X = Br)", "note": "It's within the check.", "ωB97M-V": 307.9, "PBE0-D3(BJ)": 297.2, "r²SCAN-D4": 295.4, "ωB97M(2)": 325.5, "CCSD(T)": 319.1}, {"member": "ReI(CO)5 (X = I)", "note": "It's within the check.", "ωB97M-V": 256.4, "PBE0-D3(BJ)": 249.6, "r²SCAN-D4": 241.0, "ωB97M(2)": 278.5, "CCSD(T)": 271.0}], "agreement": {"margin": 4.0, "all methods": {"on_each_member's_sign": {"agree": 8, "disagree": 0}, "on_each_pair's_order": {"agree": 25, "disagree": 1, "too_close_to_tell": 2}}, "PBE0-D3(BJ) against ωB97M-V": {"on_each_member's_sign": {"agree": 8, "disagree": 0}, "on_each_pair's_order": {"agree": 25, "disagree": 1, "too_close_to_tell": 2}, "mean_difference": -20.5, "mean_absolute_difference_as_percent_of_the_mean_size": 7.2, "mean_absolute_difference_in_changes_between_members_as_percent_of_their_mean_size": 21.0}, "r²SCAN-D4 against ωB97M-V": {"on_each_member's_sign": {"agree": 8, "disagree": 0}, "on_each_pair's_order": {"agree": 26, "disagree": 0, "too_close_to_tell": 2}, "mean_difference": -27.1, "mean_absolute_difference_as_percent_of_the_mean_size": 9.5, "mean_absolute_difference_in_changes_between_members_as_percent_of_their_mean_size": 25.8}, "ωB97M(2) against ωB97M-V": {"on_each_member's_sign": {"agree": 8, "disagree": 0}, "on_each_pair's_order": {"agree": 26, "disagree": 1, "too_close_to_tell": 1}, "mean_difference": 9.65, "mean_absolute_difference_as_percent_of_the_mean_size": 3.4, "mean_absolute_difference_in_changes_between_members_as_percent_of_their_mean_size": 15.1}, "CCSD(T) against ωB97M-V": {"on_each_member's_sign": {"agree": 8, "disagree": 0}, "on_each_pair's_order": {"agree": 26, "disagree": 1, "too_close_to_tell": 1}, "mean_difference": 2.68, "mean_absolute_difference_as_percent_of_the_mean_size": 1.9, "mean_absolute_difference_in_changes_between_members_as_percent_of_their_mean_size": 15.6}}}, {"quantity": "the length of the bond that breaks, in Å", "methods_and_checks": ["Relaxed in PBE0-D3(BJ), in the DFT code. On 33 measured gas-phase bond lengths, PBE0-D3(BJ) is off by a mean of 0.009 Å (0.5%), and passes the marks that were set beforehand."], "members": [{"member": "ReH(CO)5 (X = H)", "PBE0-D3(BJ)": 1.726}, {"member": "ReMe(CO)5 (X = Me)", "PBE0-D3(BJ)": 2.273}, {"member": "ReEt(CO)5 (X = Et)", "PBE0-D3(BJ)": 2.292}, {"member": "Re(CF3)(CO)5 (X = CF3, trifluoromethyl)", "PBE0-D3(BJ)": 2.22}, {"member": "Re(SiH3)(CO)5 (X = SiH3, silyl)", "PBE0-D3(BJ)": 2.578}, {"member": "ReCl(CO)5 (X = Cl)", "PBE0-D3(BJ)": 2.458}, {"member": "ReBr(CO)5 (X = Br)", "PBE0-D3(BJ)": 2.607}, {"member": "ReI(CO)5 (X = I)", "PBE0-D3(BJ)": 2.801}]}]}